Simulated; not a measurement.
{"formula": "Zr3AuN", "space_group": "Pm-3m", "property": "Bader charges", "method": {"name": "r²SCAN, with Bader's analysis of the density", "program": "our DFT code", "known_error": "In our tests on over 100 crystals, our DFT code's and VASP's mean charges of an element differed by 0.01 e in the median, and by about 0.3 e at most, in perchlorates, where our DFT code's match a calculation with all the electrons."}, "notes": ["A Bader charge is not an oxidation state: in a salt it's usually smaller, and in an alloy it also counts how the atoms share the space.", "Our own script averages the atoms' charges, and gives any maximum of the density on a bond between two like atoms of a non-metal or metalloid to those atoms.", "Electrons between the atoms, as in an electride, count as an atom's unless the density has a maximum there.", "The values leave out spin–orbit coupling."], "caution": "The crystal's structure or ground state is in some doubt; see the notes after the results.", "values": {"mean_charges_e": {"Zr": 1.51, "Au": -2.43, "N": -2.09}, "mean_basin_volumes_Å3": {"Zr": 14.8, "Au": 31.4, "N": 12.0}}, "structure": {"cell": {"a": 4.445}, "sites": [["Zr", "3c", 0, 0.5, 0.5], ["Au", "1a", 0, 0, 0], ["N", "1b", 0.5, 0.5, 0.5]], "relaxed_in": "r²SCAN", "starting_structure": "a calculated one from the Alexandria database"}, "ground_state": {"method": "r²SCAN", "program": "our DFT code", "energy_above_hull_meV_per_atom": 79, "magnetic_order": "none"}, "notes_on_the_results": {"notes": ["The remaining notes are on the crystal's structure and ground state.", "The crystal lies 79 meV per atom above another structure of this formula, one from Alexandria in space group Cmcm."]}, "run_times": {"this_property": ["Our DFT code, r²SCAN single point with Bader charges (5 atoms, 11×11×11 k-mesh): 8 s on 4 vCPUs (AMD EPYC)."]}}